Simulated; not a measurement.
{"formula": "CsPbCl3", "space_group": "Pm-3m", "property": "the elastic constants, and the bulk, shear and Young's moduli", "method": {"name": "small strains, starting from the crystal as relaxed in vdW-DF2", "program": "VASP 6.6.1", "run_in": "vdW-DF2", "as_run": ["VASP strained the relaxed crystal, in vdW-DF2."], "in_general": "The cell is strained slightly along each independent direction, its atoms are relaxed, and the elastic constants are read from the stresses, in the ground state's own method and magnetic order. The moduli are Hill's means for a dense polycrystal at 0 K. They say how a perfect crystal gives at first, and nothing of when it yields or breaks. Our DFT code, VASP or ABINIT gives the forces and stresses, and our own scripts fit the constants to them. Outside our DFT code they also relax the atoms, and they correct VASP's stress for its cutoff."}, "notes": ["VASP strained the relaxed crystal, in vdW-DF2."], "caution": "Some of these results are doubtful; see the notes after them.", "structure": {"cell": {"a": 5.796}, "sites": [["Cs", "1a", 0, 0, 0], ["Pb", "1b", 0.5, 0.5, 0.5], ["Cl", "3c", 0, 0.5, 0.5]], "relaxed_in": "vdW-DF2", "starting_structure": "a calculated one from the Materials Project"}, "values": {"bulk_modulus_in_GPa": 22, "shear_modulus_in_GPa": 9, "Young's_modulus_in_GPa": 24}, "notes_on_the_results": {"notes": ["Elastic constants in GPa (atoms relaxed under strains of about 1%): C₁₁ = 50.8, C₁₂ = 8.2, C₄₄ = 4.9.", "A polycrystal, by Hill's mean: bulk modulus 22.4 GPa, shear modulus 9.2 GPa, Young's modulus 24.4 GPa, Poisson's ratio 0.32. The crystal is so anisotropic that the mean is only a rough guide, since Reuss's and Voigt's bounds put the shear modulus between 7.0 and 11.4 GPa."]}, "run_times": {"this_calculation": ["The learned potential PET-OMat, finite-difference Hessian to precondition DFT's relaxation, 2 runs (5 atoms): 1 s each on 4 vCPUs (AMD EPYC).", "VASP, vdW-DF2 relaxation in a fixed cell for the elastic constants, 2 runs (5 atoms, 5×5×5 k-mesh, 1 step): 39 to 45 s each on 16 vCPUs (Intel Xeon).", "Together these used 23 vCPU-minutes."]}}